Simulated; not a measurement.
{"material": "amorphous Zr₆₅Hf₂₂Al₁₃ oxide", "family": "optical oxide films and glasses", "design": {"base": "Zr", "second": "Hf", "second_percent": 22, "third": "Al", "third_percent": 13, "fourth": null, "fourth_percent": 0}, "nominal_atomic_percent": {"Al": 4.43, "Hf": 7.5, "O": 65.93, "Zr": 22.15}, "method": "One cell of this glass, which learned potentials quenched from the melt and DFT then relaxed. One cell's values scatter about the glass's. Springs kept the hot anions from pairing. So fast a quench leaves more disorder than a real glass has, and the composition may really crystallise or unmix. VASP then calculated the cells in r²SCAN+rVV10 at one k-point, without spin. A cell counts as relaxed if no force is over 0.15 eV/Å. A learned potential proposes how the ions follow a strain or a field, and directions in which it slides are pinned. That can leave one cell's modulus a fifth too high. The moduli are Voigt's averages, an upper bound. Neighbours are counted within 1.32 times the cation's usual distance to its three nearest anions, and their means are over the cations. The mean bond length averages each kind of bond's median. The formation energy is from the elements' crystals and molecules, whose runs had their own cutoff and k-meshes, with no correction. The electrons' responses are plain r²SCAN's. The spectrum is of independent electrons on a finer mesh, with the empty bands raised by HSE06's shift. Tauc's line is fitted where α is 30,000 to 200,000 per cm, and no gap is given where it ends well below the cells' lowest transitions. The index is at 633 nm, from ε∞ in a finite field, with that spectrum's dispersion.", "check_against_measurements": {"summary": "Against measurements on dense films and bulk glasses of oxides and oxynitrides, this method's mean error, and its root-mean-square error in a change, were: density 1% low and 5% (45 cases); Young's modulus 18% low and 21% (29 cases); index 1% high and 3% (34 cases); dielectric constant κ 3% low and 37% (76 cases); Tauc gap 13% low and 23% (31 cases, and 1 with no value). Over amorphous materials of all sorts, they were 1% high and 2% for 50 bond lengths, and 1% high and 13% for 53 coordination numbers. No formation energy or thermal conductivity was compared.", "properties": {"density": {"bar": "met", "least_change_taken_as_resolved": "12%"}, "Young's modulus": {"bar": "missed, with an error in a change of 21% (23% among films), against a bar of 11% and 64% for predicting no change", "least_change_taken_as_resolved": "26%"}, "refractive index": {"bar": "missed, with an error in a change of 4.1% among films, against a bar of 3.5% and 19% for predicting no change", "least_change_taken_as_resolved": "7%"}, "dielectric constant κ": {"bar": "missed, with an error in a change of 37% (45% among films), against a bar of 15% and 90% for predicting no change", "least_change_taken_as_resolved": "57%"}, "Tauc gap": {"bar": "missed, with an error in a change of 23%, against a bar of 9% and 39% for predicting no change", "least_change_taken_as_resolved": "26%"}, "mean bond length": {"bar": "missed, with an error in a change of 2.7% among films, against a bar of 2% and 22% for predicting no change", "least_change_taken_as_resolved": "4%"}, "mean coordination number": {"bar": "missed, with an error in a change of 13% (15% among films), against a bar of 10% and 69% for predicting no change", "least_change_taken_as_resolved": "17%"}}}, "known_limit": "In the comparison with measurements, five of nine films with much La or Zr had a calculated κ of 1.6 to 1.8 times the measured one, though two of LaLuO₃ had a third too little. So a rise in κ that comes from adding either may not be real.", "atoms_in_the_cell": {"Al": 6, "Hf": 7, "O": 67, "Zr": 22}, "density_g_per_cm3": 6.118, "youngs_modulus_gpa": 151.975, "mean_coordination": 6.257, "mean_bond_length_angstrom": 2.09, "formation_energy_ev_per_atom": -3.593, "static_dielectric_constant": 18.554, "refractive_index": 2.124, "tauc_gap_ev": 5.293, "bulk_modulus_gpa": 142.026, "shear_modulus_gpa": 57.494, "electronic_dielectric_constant": 4.369, "hse06_gap_between_levels_at_gamma_ev": 5.196, "failures": [], "structure_from_the_learned_potential": {"cubic_cell_side_angstrom": 10.7, "positions_angstrom": {"Al": [[2.369, 4.904, 4.976], [10.302, 6.506, 5.607], [0.684, 4.944, 2.629], [9.63, 0.607, 5.433], [7.82, 5.594, 4.384], [2.602, 0.139, 1.847]], "Hf": [[8.208, 8.762, 5.119], [5.652, 9.461, 10.652], [7.702, 0.605, 7.635], [4.206, 3.12, 6.302], [2.52, 8.385, 4.837], [2.354, 9.381, 9.941], [3.947, 10.314, 7.062]], "O": [[9.666, 5.063, 1.855], [9.886, 0.166, 7.23], [7.861, 0.021, 5.651], [3.553, 7.217, 6.338], [6.564, 3.962, 0.076], [9.018, 6.84, 4.439], [4.372, 5.555, 1.141], [2.426, 0.598, 8.369], [0.946, 0.422, 2.843], [0.362, 9.739, 9.284], [8.736, 2.444, 6.239], [7.084, 5.498, 8.408], [10.07, 10.558, 1.056], [7.517, 9.507, 0.705], [6.888, 5.949, 2.977], [2.224, 8.57, 8.052], [0.244, 2.445, 0.187], [3.171, 7.523, 10.358], [9.598, 4.97, 6.494], [7.694, 6.228, 0.594], [0.515, 5.25, 4.513], [8.294, 2.452, 1.484], [2.213, 0.656, 0.096], [8.942, 0.949, 9.562], [9.107, 1.512, 3.859], [9.333, 7.877, 6.754], [0.401, 3.198, 3.034], [4.232, 9.93, 9.242], [1.164, 5.97, 1.203], [0.652, 2.685, 8.063], [5.925, 0.91, 10.328], [4.28, 10.274, 1.292], [10.225, 9.645, 4.942], [1.968, 10.071, 5.917], [3.029, 10.055, 3.524], [6.789, 5.511, 5.751], [7.711, 9.56, 8.7], [3.93, 7.441, 3.589], [3.825, 2.944, 0.345], [1.302, 7.769, 3.314], [4.3, 5.53, 8.674], [9.484, 4.587, 9.547], [5.964, 3.29, 2.818], [9.269, 7.555, 9.402], [3.121, 1.828, 2.72], [6.039, 7.682, 9.594], [3.868, 1.192, 5.76], [1.855, 5.118, 6.851], [0.971, 6.059, 9.208], [2.445, 3.145, 5.163], [5.744, 0.328, 7.439], [6.115, 0.484, 3.466], [8.67, 9.132, 3.131], [8.36, 3.982, 3.986], [1.85, 9.064, 1.248], [9.721, 7.97, 1.163], [0.987, 7.523, 5.969], [4.516, 9.214, 5.38], [4.138, 2.785, 8.206], [7.2, 2.544, 8.363], [2.545, 4.948, 3.062], [0.41, 1.613, 5.365], [6.167, 2.899, 5.802], [4.176, 4.994, 5.304], [6.691, 8.003, 6.467], [5.58, 8.212, 1.599], [6.535, 8.224, 3.979]], "Zr": [[7.429, 2.161, 10.352], [0.498, 1.223, 9.343], [2.837, 6.999, 1.663], [9.177, 9.459, 10.261], [10.042, 6.141, 0.048], [4.029, 3.614, 2.141], [7.6, 7.478, 8.183], [10.68, 9.205, 2.63], [7.552, 7.796, 2.029], [7.071, 2.036, 4.111], [5.575, 5.749, 10.138], [7.665, 4.487, 1.77], [3.94, 1.504, 9.697], [0.186, 4.539, 8.13], [2.201, 1.187, 4.514], [7.546, 4.022, 7.028], [2.712, 6.543, 8.139], [5.229, 6.947, 5.283], [10.156, 3.313, 4.88], [10.227, 1.734, 1.86], [0.391, 9.216, 7.073], [5.021, 9.552, 3.241]]}}, "structure_relaxed_by_dft": {"cubic_cell_side_angstrom": 10.681, "positions_angstrom": {"Al": [[2.365, 4.901, 4.98], [10.274, 6.503, 5.608], [0.684, 4.957, 2.629], [9.609, 0.612, 5.428], [7.808, 5.578, 4.374], [2.604, 0.139, 1.847]], "Hf": [[8.187, 8.751, 5.105], [5.645, 9.44, 10.619], [7.672, 0.607, 7.624], [4.19, 3.108, 6.295], [2.516, 8.368, 4.828], [2.343, 9.367, 9.928], [3.919, 10.279, 7.06]], "O": [[9.649, 5.065, 1.864], [9.863, 0.169, 7.225], [7.845, 0.031, 5.637], [3.53, 7.177, 6.293], [6.55, 3.95, 0.081], [8.997, 6.834, 4.427], [4.363, 5.542, 1.148], [2.398, 0.598, 8.358], [0.947, 0.424, 2.84], [0.361, 9.7, 9.263], [8.713, 2.43, 6.201], [7.065, 5.483, 8.401], [10.048, 10.542, 1.061], [7.5, 9.476, 0.709], [6.859, 5.938, 2.983], [2.266, 8.591, 8.01], [0.251, 2.444, 0.173], [3.168, 7.516, 10.323], [9.582, 4.961, 6.485], [7.68, 6.219, 0.591], [0.511, 5.248, 4.514], [8.29, 2.46, 1.486], [2.213, 0.653, 0.102], [8.923, 0.925, 9.548], [9.104, 1.5, 3.841], [9.316, 7.86, 6.739], [0.418, 3.202, 3.028], [4.219, 9.926, 9.227], [1.169, 5.958, 1.191], [0.605, 2.67, 8.01], [5.923, 0.9, 10.298], [4.282, 10.274, 1.288], [10.204, 9.626, 4.945], [1.957, 10.053, 5.897], [3.028, 10.041, 3.52], [6.787, 5.503, 5.746], [7.683, 9.536, 8.687], [3.927, 7.436, 3.562], [3.85, 2.942, 0.359], [1.288, 7.748, 3.32], [4.283, 5.51, 8.655], [9.466, 4.573, 9.531], [5.96, 3.284, 2.828], [9.245, 7.536, 9.381], [3.117, 1.823, 2.716], [6.019, 7.666, 9.563], [3.844, 1.186, 5.775], [1.86, 5.091, 6.84], [0.964, 6.075, 9.184], [2.435, 3.142, 5.147], [5.73, 0.307, 7.418], [6.111, 0.481, 3.462], [8.649, 9.129, 3.125], [8.352, 3.971, 3.978], [1.857, 9.057, 1.258], [9.702, 7.956, 1.161], [0.99, 7.497, 5.983], [4.497, 9.183, 5.374], [4.131, 2.772, 8.199], [7.209, 2.539, 8.352], [2.539, 4.959, 3.068], [0.405, 1.606, 5.358], [6.15, 2.892, 5.807], [4.183, 4.971, 5.274], [6.68, 7.982, 6.438], [5.556, 8.186, 1.578], [6.523, 8.217, 3.96]], "Zr": [[7.421, 2.155, 10.341], [0.49, 1.221, 9.305], [2.852, 6.979, 1.664], [9.163, 9.442, 10.243], [10.024, 6.132, 0.051], [4.028, 3.612, 2.165], [7.582, 7.472, 8.163], [10.659, 9.187, 2.628], [7.534, 7.784, 2.025], [7.078, 2.027, 4.126], [5.568, 5.731, 10.115], [7.645, 4.48, 1.774], [3.932, 1.502, 9.699], [0.189, 4.535, 8.118], [2.195, 1.184, 4.509], [7.537, 4.023, 7.023], [2.708, 6.545, 8.121], [5.223, 6.919, 5.246], [10.158, 3.314, 4.875], [10.216, 1.738, 1.859], [0.391, 9.204, 7.059], [5.016, 9.544, 3.222]]}}, "run_times": ["melt and quench on the learned potential PET-MAD-S 1.6 (with VASP's single points, to correct its pressure), 6 runs (97 to 102 atoms): 3,889 to 7,579 s each on 4 vCPUs (AMD EPYC, Intel Xeon).", "r²SCAN+rVV10 relaxation in VASP, 6 runs (97 to 102 atoms): 252 to 654 s each on 16 vCPUs (AMD EPYC, Intel Xeon).", "r²SCAN response to a field in VASP, 4 runs (97 to 102 atoms): 1,072 to 1,877 s each on 16 vCPUs (AMD EPYC, Intel Xeon).", "r²SCAN+rVV10 force constants in VASP, 4 runs (97 to 102 atoms): 568 to 700 s each on 16 vCPUs (AMD EPYC, Intel Xeon).", "r²SCAN+rVV10 elastic constants in VASP, 6 runs (97 to 102 atoms): 718 to 1,230 s each on 16 vCPUs (AMD EPYC, Intel Xeon).", "HSE06 levels in VASP, 4 runs (97 to 102 atoms): 240 to 299 s each on 16 vCPUs (AMD EPYC).", "r²SCAN optical spectrum in VASP, 4 runs (97 to 102 atoms): 799 to 1,360 s each on 16 vCPUs (AMD EPYC)."]}